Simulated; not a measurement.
{"formula": "NiRhAuSn", "space_group": "F-43m", "property": "Mössbauer parameters", "of": {"nucleus": "197Au"}, "method": {"name": "r²SCAN", "program": "dft", "known_error": "In our tests on ten salts, and no alloy, its splittings missed the measured ones by 0.4 mm/s on average, and by as much where they were small."}, "notes": ["The parameters are for atoms at rest. They are calculated with harder PAW data than usual. Velocities are for the γ ray of 77.3 keV.", "The values leave out spin–orbit coupling."], "structure": {"cell": {"a": 6.265}, "sites": [["Ni", "4a", 0, 0, 0], ["Rh", "4b", 0.5, 0.5, 0.5], ["Au", "4c", 0.25, 0.25, 0.25], ["Sn", "4d", 0.75, 0.75, 0.75]], "relaxed_in": "r²SCAN", "starting_structure": "a calculated one from the Open Quantum Materials Database"}, "values": {"sites": {"Au": {"isomer_shift_mm_per_s": null, "quadrupole_splitting_mm_per_s": 0}}}, "ground_state": {"method": "r²SCAN", "program": "dft", "energy_above_hull_meV_per_atom": 126, "magnetic_order": "none"}, "notes_on_the_results": {"notes": ["At Au the isomer shift comes out as +0.96 mm/s.", "By Löwdin's projections, Au's d orbitals hold 9.67 electrons. These counts move charge from anions to cations, so they compare only between sites with like neighbours, and to about 0.03 electron.", "The isomer shift is against a source in Pt, from the density at the nucleus by a straight line that is fitted to the measured shifts of 12 sites. It misses those by nearly a fifth of their range, so the shift isn't given as a value."]}, "run_times": {"this_property": ["r²SCAN single point with electric field gradients, 2 runs (4 atoms, 800 eV cutoff): 75 s (19×19×19 k-mesh) and 2.1 min (25×25×25 k-mesh) on 4 vCPUs (Intel Xeon).", "r²SCAN single point (4 atoms, 15×15×15 k-mesh): 47 s on 4 vCPUs (Intel Xeon).", "Together these used 17 vCPU-minutes."]}}